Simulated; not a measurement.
{"formula": "MoIr", "space_group": "Pmma", "property": "Raman spectrum", "method": {"name": "harmonic modes at Γ, from force constants by perturbation theory in r²SCAN", "program": "The DFT code, with our own scripts for the modes and their symmetries", "known_error": "In our tests on 8 metals, half of 23 measured Raman lines were met within 2.1%, but three were 13 to 15% off."}, "notes": ["The lines' areas aren't calculated.", "The k-points can move a metal's low modes far: in our tests a denser mesh raised one by half in one metal, and made a large imaginary one real in another.", "The values leave out spin–orbit coupling."], "caution": "Some of these results are doubtful; see the notes after them.", "structure": {"cell": {"a": 4.43, "b": 2.76, "c": 4.819}, "sites": [["Mo", "2e", 0.25, 0, 0.1707], ["Ir", "2f", 0.25, 0.5, 0.6756]], "relaxed_in": "r²SCAN", "starting_structure": "a measured one from the Crystallography Open Database"}, "values": {"lines_allowed_by_symmetry": 6, "strongest_line_cm-1": null, "strongest_line_percent_of_area": null, "strongest_line_efficiency_1e-9_per_cm_per_sr": null, "total_efficiency_1e-9_per_cm_per_sr": null, "lines": [{"frequency_cm-1": 81, "symmetry": "B2g", "kinetic_energy_and_motion": "Mo 74%, Ir 26%"}, {"frequency_cm-1": 114, "symmetry": "B3g", "kinetic_energy_and_motion": "Ir 93%"}, {"frequency_cm-1": 147, "symmetry": "B3g", "kinetic_energy_and_motion": "Mo 93%"}, {"frequency_cm-1": 159, "symmetry": "Ag", "kinetic_energy_and_motion": "Ir 96%"}, {"frequency_cm-1": 177, "symmetry": "B2g", "kinetic_energy_and_motion": "Ir 74%, Mo 26%"}, {"frequency_cm-1": 223, "symmetry": "Ag", "kinetic_energy_and_motion": "Mo 96%"}], "optical_modes_by_where_symmetry_allows_them": {"Raman": "2Ag + 2B2g + 2B3g", "infrared": "B1u + B2u + B3u"}}, "ground_state": {"method": "r²SCAN", "program": "dft", "energy_above_hull_meV_per_atom": 0, "magnetic_order": "none"}, "notes_on_the_results": {"notes": ["In r²SCAN the crystal has no gap, so any laser would be in resonance.", "A separate calculation of its harmonic spectrum, by frozen waves, found no imaginary mode at its own wavevectors."]}, "run_times": {"this_property": ["r²SCAN DFPT Γ-point phonons with their ground state (4 atoms, 3,432 k-points): 4.8 min on 16 vCPUs (AMD EPYC)."]}}